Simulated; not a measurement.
{"formula": "Ba2CuO2Se", "space_group": "P4/mmm", "property": "orbital make-up of the electronic states", "method": {"name": "r²SCAN, with Löwdin's projections of the states", "program": "our DFT code", "known_error": "In our tests on 61 crystals, our DFT code and VASP agreed within 0.05 eV on a centre and 1 point on a share nine times in ten, but another choice of orbitals often changes a share by 10 to 60% of itself, and typically moves a centre by 0.1 eV, or by 0.3 for an early metal's d and 0.7 for a metal's p."}, "notes": ["Our DFT code projects the states on free atoms' orbitals, made orthogonal by Löwdin's method, and our own script averages over energy, so counts and shares are approximate.", "A shell's centre is the mean energy of the middle 80% of its filled states, over all its element's atoms, and its marks are the means around their 10% and 90% points. Its count includes its share of the bonds, so a formally empty shell has one too.", "What a shell has below the lowest energy that is counted, as in the 2s bands of N, O and F, is left out, so its count can be short.", "Energies are from the Fermi level, and states are counted down to −12 eV, or −17 for Ba 5p. A shell may have gaps between its marks, so its centre is a mean and needn't be a level. Weight in a distant band can pull a mark far out, and the centre too.", "Densities of states are of both spins, and are converged to about 5%, except beside narrow peaks and in dips. Those at the Fermi level are averaged over about 0.1 eV, so beside a steep edge they take in its tail.", "The rest of the states lies in shells that aren't named, such as most elements' outer s, or in no orbital, as between the atoms. Most metals' empty p shells aren't projected on, so their neighbours' counts and shares take in part of that weight.", "The empty d shell of Ba is projected on for the shares, and not for the counts.", "The d shell of Ba is wide enough to take in part of the neighbours' states, so its weight at the Fermi level can be too high.", "These states are calculated without spin–orbit coupling, which would split Ba 5p and Se 4p.", "The remaining notes are on the crystal's structure and ground state.", "r²SCAN binds monovalent Cu in oxides too weakly against divalent Cu and the metal, by about 0.1 eV for each Cu atom in our test against measurement. So it makes Cu₂O unstable against CuO and Cu, though the real one is stable.", "Without a U, r²SCAN can turn an insulating oxide or halide with moments into a metal."], "caution": "The crystal's structure or ground state is in some doubt; see the notes after the results.", "values": {"filled_shells": {"Ba 5p": {"electrons_per_atom": 5.9, "centre_eV": -11.74, "lower_mark_eV": -12.4, "upper_mark_eV": -10.7}, "Cu 3d": {"electrons_per_atom": 9.3, "centre_eV": -2.82, "lower_mark_eV": -4.5, "upper_mark_eV": -1.3}, "O 2p": {"electrons_per_atom": 5.2, "centre_eV": -2.68, "lower_mark_eV": -5.1, "upper_mark_eV": -1.0}, "Se 4p": {"electrons_per_atom": 5.4, "centre_eV": -1.02, "lower_mark_eV": -2.0, "upper_mark_eV": -0.2}}, "states_at_the_fermi_level_per_eV_per_atom": 0.14, "mean_states_per_eV_per_atom_in_ranges_from_the_fermi_level": {"−1.5 to 0 eV": 0.95, "−0.3 to 0 eV": 0.44, "0 to 0.3 eV": 0.07, "0 to 1.5 eV": 0.093}, "shares_at_the_fermi_level_percent": {"Se 4p": 68, "Cu 3d": 13, "Ba 5d": 7, "O 2p": 7, "the rest": 5}, "states_at_the_fermi_level_per_eV_per_atom_of_its_element": {"Ba 5d": 0.031, "Cu 3d": 0.11, "O 2p": 0.03, "Se 4p": 0.58}}, "structure": {"cell": {"a": 4.022, "c": 7.464}, "sites": [["Ba", "2g", 0, 0, 0.2479], ["Cu", "1c", 0.5, 0.5, 0], ["O", "2f", 0, 0.5, 0], ["Se", "1d", 0.5, 0.5, 0.5]], "relaxed_in": "r²SCAN", "starting_structure": "a calculated one from the Materials Project"}, "ground_state": {"method": "r²SCAN", "program": "our DFT code", "energy_above_hull_meV_per_atom": 18, "magnetic_order": "antiferromagnetic"}, "notes_on_the_results": {"notes": ["Within 1.5 eV of the Fermi level the density of states, per eV and atom and averaged over about 0.1 eV, is highest (1.94) at −1.00 eV. It stays above half of that from −1.43 to −0.78 eV. Within 1.5 eV of the Fermi level it is lowest (0.071) at +0.15 eV.", "The remaining notes are on the crystal's structure and ground state.", "Only some starts reach its moments, and DFT often gives such a metal moments that the real one lacks, so this one's may not be real."]}, "run_times": {"this_property": ["Our DFT code, r²SCAN single point with density of states, 4 runs (12 atoms, 180 k-points, 1,296-point k-mesh for the density of states, spin-polarised): 63 s to 2.9 min each on 16 vCPUs (AMD EPYC), summing to 7.8 min.", "Of these, the runs added for the analysis of the shells (methods run: r²SCAN) used 63 vCPU-minutes.", "Of these, the runs added for the analysis of the Fermi level (methods run: r²SCAN) used 61 vCPU-minutes.", "A calculation may also rest on runs that weren't added for it."]}}